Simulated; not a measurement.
{"formula": "Y2Ir2Zn3", "space_group": "C2/m", "property": "optical response and colour of a metal", "method": {"name": "r²SCAN", "program": "dft", "known_error": "In our tests on 21 metals, its reflectance near 633 nm missed the measured one by 4 percentage points in the median, but by 19 to 28 in copper, TiN and AuAl₂, and in an earlier test by 38 in VN."}, "notes": ["The spectrum is that of independent particles, without local fields or spin–orbit coupling. The free electrons' damping isn't calculated, but taken as 0.1 eV. The transitions between bands are smeared by 0.1 eV, and their lifetimes, which would smooth peaks and dips, are left out.", "A reflectance is a flat surface's at normal incidence, and the colour is that of its mirror reflection in daylight. They and ε are means over polarisations. The film is free-standing and has that mean ε, and the sunlight is AM1.5G. The sphere is far smaller than the wavelength, and a value for a range is a mean over photon energy.", "The lowest plasmon is taken as the first energy at which ε₁ rises through zero with an ε₂ under 2, or under 5 if that zero is sharp. The strongest peak of energy loss can lie far higher. Over 8 eV ε₁ often grazes zero, so the plasmon can be many eV wide, and another zero could have counted. Its energy hasn't been tested against measurement."], "values": {"unscreened_plasma_energy_of_free_electrons_eV": 3.76, "least_unscreened_plasma_energy_over_polarisations_eV": 3.44, "polarisation_of_plasmon_and_onset": "in the direction in which the crystal conducts best", "lowest_plasmon_eV": 13.45, "interband_onset_eV": null, "reflectance_percent": {"450 nm": 47, "550 nm": 52, "633 nm": 58, "650 nm": 59}, "permittivity_at_633_nm": {"ε1": -5.5, "ε2": 15}, "interband_ε2": {"0.5 eV": 75, "0.75 eV": 55, "1 eV": 40, "1.25 eV": 31, "1.5 eV": 26, "2 eV": 15, "3 eV": 11, "5 eV": 7.2}, "plasmonic_quality_−ε1/ε2_at_633_nm": 0.36, "colour_CIELAB": {"L*": 78, "a*": 2, "b*": 5, "C*": 6}, "sunlight_absorbed_by_an_opaque_piece_percent": 40, "daylight_through_a_10_nm_film_percent": 32, "width_of_hyperbolic_range_eV": 0.0, "absorption_of_a_small_sphere_in_water_um2_per_um3": {"400 to 700 nm": 20, "700 to 1350 nm": 5.2}, "mean_interband_ε2_from_800_to_2500_nm": 43}, "structure": {"cell": {"a": 9.741, "b": 4.124, "c": 6.969, "beta": 112.33}, "sites": [["Y", "4i", 0.352, 0, 0.2269], ["Ir", "4i", 0.3632, 0, 0.8035], ["Zn", "2a", 0, 0, 0], ["Zn", "4i", 0.1387, 0, 0.4429]], "relaxed_in": "r²SCAN", "starting_structure": "a calculated one from the Alexandria database"}, "ground_state": {"method": "r²SCAN", "program": "dft", "energy_above_hull_meV_per_atom": 25, "magnetic_order": "none"}, "notes_on_the_results": {"notes": ["The free electrons' plasma energy is 3.76 eV (4.2 along b, 3.6 at 9° from c and 3.4 nearly perpendicular to the bc plane). The plasmon is given for light polarised in the direction in which the crystal conducts best. That polarisation's ε₁ first rises through zero at 3.54 eV, but with an ε₂ of 8.5 that is too damped to count as a plasmon. The lowest zero that is sharp, or has little loss, is the plasmon at 13.45 eV.", "For light polarised in the direction in which the crystal conducts best, the ε₂ of the transitions between bands is already over 1 at 0.3 eV, the lowest energy that is looked at, so no onset is given. A clear window, in which it stays under 1 just above the plasmon, is looked for only where the plasmon lies under 5 eV.", "At 633 nm, by axis, ε is −13 + 15i along b, −4.0 + 17i at 46° from c and −0.01 + 14i at 24° from a. Depending on the polarisation, the reflectance runs from 48 to 69%, a contrast of 22 points by the unrounded values.", "The absorption of a small sphere of it in water has no strong, clear peak between 0.5 and 5 eV, but rises to 70 μm² per μm³ by 5 eV. The sphere's plasmon needs ε₁ near −3.5 and a small ε₂.", "From 1.97 eV to 4.79 eV, ε₁ is negative for one polarisation and positive for another, and that is the widest of several such stretches. But to count as hyperbolic it has to be larger in size than ε₂ in both, and no such range is 0.05 eV wide. Within that stretch it comes nearest at 2.88 eV, where ε is −3.3 + 7.8i along b and 4.8 + 13i at 15° from a."]}, "run_times": {"this_property": ["r²SCAN single point with independent-particle optics (7 atoms, 480 k-points, 240-point k-mesh for the optics, 106 bands, k·p interpolation between the k-points): 2.1 min on 4 vCPUs (AMD EPYC)."]}}